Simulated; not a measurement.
{"material": "amorphous Si₆₇N₃₃ at 2.327 g/cm³", "family": "covalent amorphous films", "design": {"base": "Si", "second": "N", "second_percent": 33, "third": null, "third_percent": 0, "fourth": null, "fourth_percent": 0, "packing": 88}, "nominal_atomic_percent": {"N": 33.0, "Si": 67.0}, "method": "One cell of this glass, which learned potentials quenched from the melt and DFT then relaxed. One cell's values scatter about the glass's. Springs hindered gas molecules from forming while it was hot, and where there is Si they also hinder any O from bonding to C or H. The density is an input. So fast a quench leaves far more dangling bonds than a real film has, and the composition may really crystallise or unmix. VASP then calculated the cells in r²SCAN+rVV10 at one k-point, without spin. A cell counts as relaxed if no force is over 0.15 eV/Å. A learned potential proposes how the ions follow a strain or a field, and directions in which it slides are pinned. That can leave one cell's modulus a fifth too high. The moduli are Voigt's averages, an upper bound. Neighbours are counted within 0.4 Å of the sum of their covalent radii but not across four-membered rings, and their means are over the atoms other than hydrogen. The mean bond length averages each kind of bond's median, and leaves out bonds to hydrogen. The formation energy is from the elements' crystals and molecules, whose runs had their own cutoff and k-meshes, with no correction. The electrons' responses are plain r²SCAN's. The spectrum is of independent electrons on a finer mesh, with the empty bands raised by HSE06's shift. The index is at 633 nm, from ε∞ in a finite field, with that spectrum's dispersion. A defect's absorption can pull a cell's index below √ε∞.", "check_against_measurements": {"summary": "Against measurements on deposited films, at their measured densities, this method's mean error, and its root-mean-square error in a change, were: Young's modulus 15% high and 31% (9 cases, and 4 with no value); index 31% high and 76% (10 cases, and 7 with no value); dielectric constant κ 4% low and 23% (13 cases, and 1 with no value). Over amorphous materials of all sorts, they were 1% high and 2% for 50 bond lengths, and 1% high and 13% for 53 coordination numbers. The index did no better than predicting no change. No formation energy or thermal conductivity was compared.", "properties": {"Young's modulus": {"bar": "missed, with an error in a change of 31%, against a bar of 22% and 143% for predicting no change", "least_change_taken_as_resolved": "37%"}, "dielectric constant κ": {"bar": "missed, with an error in a change of 23%, against a bar of 15% and 40% for predicting no change", "least_change_taken_as_resolved": "27%"}, "mean bond length": {"bar": "missed, with an error in a change of 2.7% among films, against a bar of 2% and 22% for predicting no change", "least_change_taken_as_resolved": "4%"}, "mean coordination number": {"bar": "missed, with an error in a change of 13% (15% among films), against a bar of 10% and 69% for predicting no change", "least_change_taken_as_resolved": "17%"}}, "failed": {"refractive index": "an error in a change of 76%, against a bar of 3.5% and 18% for predicting no change"}}, "atoms_in_the_cell": {"N": 34, "Si": 69}, "density_g_per_cm3": 2.327, "youngs_modulus_gpa": 137.632, "mean_coordination": 3.573, "mean_bond_length_angstrom": 2.054, "formation_energy_ev_per_atom": -0.367, "pressure_gpa": -6.162, "bulk_modulus_gpa": 76.639, "shear_modulus_gpa": 57.313, "failures": [], "structure_from_the_learned_potential": {"cubic_cell_side_angstrom": 11.988, "positions_angstrom": {"N": [[8.535, 2.27, 3.693], [1.333, 9.537, 6.438], [11.972, 4.575, 6.885], [8.569, 1.423, 9.126], [9.288, 11.899, 10.949], [10.73, 9.537, 2.987], [1.474, 1.519, 3.657], [11.078, 2.538, 4.981], [0.121, 11.987, 5.686], [10.478, 9.776, 5.796], [3.268, 9.561, 1.788], [2.134, 11.943, 1.391], [10.582, 11.37, 8.234], [1.393, 4.262, 4.359], [10.453, 6.433, 8.915], [0.14, 3.374, 2.092], [2.239, 10.297, 11.15], [7.771, 3.613, 1.305], [3.012, 3.334, 1.984], [9.038, 5.874, 6.626], [9.241, 0.484, 5.93], [10.724, 0.362, 3.221], [6.35, 3.745, 10.797], [10.727, 5.403, 4.51], [11.555, 7.284, 6.552], [5.703, 3.538, 3.263], [9.446, 7.549, 4.495], [4.269, 0.882, 2.757], [2.367, 10.991, 4.123], [5.49, 2.041, 0.919], [8.384, 4.241, 8.86], [8.07, 4.947, 4.009], [4.741, 11.34, 0.13], [8.518, 3.186, 6.355]], "Si": [[10.771, 3.781, 11.428], [1.563, 3.139, 3.021], [7.782, 0.809, 10.641], [2.537, 1.978, 8.487], [6.465, 8.536, 10.686], [7.504, 11.841, 5.877], [0.185, 8.536, 3.306], [8.038, 2.704, 8.037], [5.888, 6.021, 5.96], [6.83, 2.679, 0.08], [8.858, 4.678, 0.356], [6.45, 10.001, 7.029], [11.129, 2.226, 1.145], [1.589, 9.774, 8.221], [1.677, 11.13, 5.755], [11.954, 8.751, 5.75], [10.514, 7.922, 9.93], [11.61, 2.438, 9.764], [5.835, 8.47, 5.238], [5.138, 11.505, 8.332], [6.789, 6.656, 9.159], [2.472, 3.858, 0.29], [3.126, 10.794, 0.534], [11.425, 10.061, 9.126], [9.515, 6.725, 1.266], [2.355, 9.448, 3.303], [0.764, 0.519, 0.416], [11.886, 6.131, 7.818], [2.39, 8.705, 10.388], [7.521, 3.577, 3.049], [3.464, 5.433, 10.744], [2.606, 0.352, 3.017], [11.89, 1.104, 4.372], [11.757, 4.177, 5.158], [9.334, 1.264, 2.495], [2.045, 5.57, 8.768], [9.592, 9.276, 4.345], [0.453, 10.45, 11.284], [9.174, 10.754, 0.305], [7.618, 11.531, 1.953], [4.464, 3.17, 7.76], [0.378, 4.665, 0.885], [9.347, 2.135, 5.266], [8.9, 5.839, 8.324], [11.885, 6.908, 1.502], [7.654, 4.814, 10.374], [3.67, 7.571, 4.024], [10.254, 6.603, 5.677], [0.325, 8.037, 11.455], [2.78, 5.253, 4.76], [3.875, 7.955, 1.685], [5.39, 0.364, 1.411], [8.771, 8.442, 11.615], [4.958, 4.792, 4.2], [1.754, 2.044, 10.785], [0.82, 3.586, 8.123], [4.568, 2.562, 2.285], [10.055, 0.57, 9.437], [2.834, 11.75, 7.748], [9.366, 6.061, 3.523], [3.711, 5.269, 6.913], [5.802, 11.045, 10.642], [4.285, 7.58, 11.393], [10.577, 11.413, 6.436], [7.972, 4.784, 5.796], [7.448, 10.238, 4.043], [10.821, 10.986, 2.083], [6.118, 1.495, 7.3], [5.268, 4.483, 9.616]]}}, "structure_relaxed_by_dft": {"cubic_cell_side_angstrom": 11.988, "positions_angstrom": {"N": [[8.507, 2.316, 3.701], [1.347, 9.543, 6.431], [11.949, 4.595, 6.865], [8.595, 1.449, 9.149], [9.297, 11.901, 10.957], [10.754, 9.542, 3.013], [1.442, 1.506, 3.642], [11.054, 2.56, 5.0], [0.146, 0.014, 5.705], [10.498, 9.799, 5.792], [3.257, 9.56, 1.742], [2.131, 11.918, 1.397], [10.586, 11.37, 8.24], [1.351, 4.254, 4.321], [10.441, 6.448, 8.903], [0.101, 3.323, 2.048], [2.308, 10.332, 11.069], [7.75, 3.651, 1.287], [2.972, 3.326, 1.943], [9.017, 5.887, 6.618], [9.248, 0.515, 5.981], [10.604, 0.382, 3.372], [6.359, 3.732, 10.779], [10.689, 5.418, 4.496], [11.532, 7.294, 6.545], [5.666, 3.585, 3.244], [9.436, 7.578, 4.485], [4.245, 0.895, 2.753], [2.363, 10.975, 4.114], [5.491, 2.046, 0.933], [8.387, 4.255, 8.847], [8.032, 4.988, 3.995], [4.76, 11.355, 0.145], [8.485, 3.204, 6.351]], "Si": [[10.761, 3.691, 11.404], [1.52, 3.115, 2.983], [7.798, 0.813, 10.659], [2.592, 2.035, 8.469], [6.501, 8.562, 10.658], [7.543, 11.825, 5.982], [0.179, 8.516, 3.303], [8.043, 2.718, 8.053], [5.85, 6.088, 6.024], [6.823, 2.68, 0.081], [8.871, 4.675, 0.331], [6.621, 9.942, 7.238], [11.093, 2.147, 1.125], [1.607, 9.793, 8.198], [1.703, 11.147, 5.753], [11.955, 8.755, 5.749], [10.531, 7.918, 9.936], [11.707, 2.363, 9.782], [5.872, 8.569, 5.33], [5.16, 11.499, 8.337], [6.767, 6.655, 9.147], [2.439, 3.785, 0.204], [3.133, 10.824, 0.492], [11.42, 10.043, 9.096], [9.536, 6.721, 1.243], [2.332, 9.447, 3.253], [0.474, 0.094, 0.824], [11.875, 6.137, 7.798], [2.449, 8.729, 10.342], [7.505, 3.607, 3.038], [3.454, 5.415, 10.727], [2.593, 0.344, 3.019], [11.853, 1.115, 4.397], [11.719, 4.194, 5.145], [9.29, 1.251, 2.542], [2.026, 5.509, 8.745], [9.594, 9.309, 4.346], [0.509, 10.441, 11.18], [9.226, 10.789, 0.36], [7.607, 11.546, 1.964], [4.534, 3.189, 7.719], [0.364, 4.617, 0.827], [9.328, 2.155, 5.268], [8.876, 5.871, 8.316], [11.912, 6.882, 1.456], [7.665, 4.821, 10.365], [3.726, 7.568, 3.967], [10.225, 6.622, 5.672], [0.364, 8.049, 11.42], [2.743, 5.22, 4.725], [3.876, 7.959, 1.626], [5.401, 0.371, 1.439], [8.792, 8.474, 11.639], [4.936, 4.828, 4.198], [1.874, 1.889, 10.747], [0.792, 3.532, 8.07], [4.529, 2.573, 2.268], [10.083, 0.576, 9.466], [2.871, 11.788, 7.727], [9.344, 6.094, 3.509], [3.681, 5.244, 6.897], [5.814, 11.078, 10.665], [4.326, 7.564, 11.334], [10.598, 11.431, 6.449], [7.941, 4.801, 5.791], [7.458, 10.316, 4.068], [10.91, 11.05, 2.191], [6.154, 1.477, 7.303], [5.272, 4.47, 9.618]]}}, "run_times": ["melt and quenches on learned NEPs in LAMMPS, and an anneal on PET-MAD-S 1.6, 6 runs (97 to 103 atoms): 5,443 to 5,944 s each on 4 vCPUs (AMD EPYC).", "r²SCAN+rVV10 relaxation in VASP, 6 runs (97 to 103 atoms): 236 to 1,333 s each on 16 vCPUs (AMD EPYC).", "r²SCAN response to a field in VASP, with no result, 2 runs: 71 to 148 s each on 16 vCPUs (AMD EPYC).", "r²SCAN+rVV10 elastic constants in VASP, 6 runs (97 to 103 atoms): 792 to 1,561 s each on 16 vCPUs (AMD EPYC, Intel Xeon).", "HSE06 levels in VASP, 4 runs (97 to 103 atoms): 103 to 167 s each on 16 vCPUs (AMD EPYC, Intel Xeon).", "r²SCAN optical spectrum in VASP, 4 runs (97 to 103 atoms): 357 to 921 s each on 16 vCPUs (AMD EPYC, Intel Xeon).", "r²SCAN response to a field in VASP, 2 runs (103 atoms): 1,175 to 6,737 s each on 16 vCPUs (AMD EPYC).", "r²SCAN+rVV10 force constants in VASP (103 atoms): 985 s on 16 vCPUs (AMD EPYC).", "a step, with no result: 8,145 s on 16 vCPUs (AMD EPYC)."]}